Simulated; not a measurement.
{"formula": "C10H12N6O2", "space_group": "P2_1/c", "property": "band gap", "method": {"name": "HSE06, without phonons or spin–orbit coupling, but for the values that name the coupling", "program": "dft", "known_error": "In our tests on crystals of molecules or rare-gas atoms, HSE06's gap was 2 to 4.6 eV narrower than our G₀W₀'s and 3.8 narrower than one measured band gap, though 0.3 above one edge of absorption."}, "notes": ["Coordinates of k are in the reciprocal axes of the conventional cell."], "caution": "The crystal's structure or ground state is in some doubt; see the notes after the results.", "structure": {"cell": {"a": 3.45, "b": 15.65, "c": 10.023, "beta": 100.73}, "sites": [["C", "4e", 0.0575, 0.1532, 0.2216], ["C", "4e", 0.3056, 0.2306, 0.3955], ["C", "4e", 0.3903, 0.0733, 0.4273], ["C", "4e", 0.3839, 0.0718, 0.5656], ["C", "4e", 0.5067, 0.0023, 0.3616], ["H", "4e", -0.1427, 0.0484, 0.9342], ["H", "4e", 0.0241, 0.5977, 0.3416], ["H", "4e", 0.0917, 0.111, 0.8586], ["H", "4e", 0.2849, 0.1268, 0.6157], ["H", "4e", 0.5227, 0.0047, 0.2549], ["H", "4e", 0.4657, 0.2486, 0.4949], ["O", "4e", 0.1134, 0.057, 0.9104], ["N", "4e", 0.0261, 0.7328, 0.3114], ["N", "4e", 0.134, 0.2181, 0.7994], ["N", "4e", 0.2654, 0.1481, 0.3516]], "relaxed_in": "r²SCAN+rVV10", "starting_structure": "a measured one from the Crystallography Open Database"}, "values": {"band_gap_eV": 4.36, "gap_type": "indirect", "valence_top_at": "Γ", "conduction_bottom_at": "zone-boundary point k = (0.5, 0, −0.5)", "least_direct_gap_eV": 4.76, "least_direct_gap_at": "Γ", "band_gap_with_spin_orbit_eV": 4.36}, "ground_state": {"method": "r²SCAN+rVV10", "program": "dft", "energy_above_hull_meV_per_atom": 233, "band_gap_eV": 3.59, "magnetic_order": "none"}, "notes_on_the_results": {"notes": ["Spin–orbit coupling doesn't change the gap in r²SCAN on this structure, and so is taken not to change HSE06's.", "The remaining notes are on the crystal's structure and ground state.", "The crystal's relaxation moved far from the starting structure.", "Its cell's a ends 7% shorter than in the measured structure from which it began. The calculation leaves out thermal and zero-point expansion."]}, "run_times": {"this_property": ["HSE06 single point with band energies (60 atoms, 10 k-points, bands at 7 k-points): 19 s on 16 vCPUs (AMD EPYC).", "r²SCAN single point, 2 runs (60 atoms): 5 s (20 k-points) and 14 s (80 k-points) on 16 vCPUs (AMD EPYC).", "r²SCAN single point with band energies, 2 runs (60 atoms, 20 k-points): 6 s (bands at 10 k-points) and 12 s (bands at 40 k-points) on 16 vCPUs (AMD EPYC).", "r²SCAN+SOC single point with band energies (60 atoms, 20 k-points, with a search for the band edges over many further k-points): 19 s on 16 vCPUs (AMD EPYC).", "Together these used 20 vCPU-minutes.", "Of these, the runs added for a study of the band edges with spin–orbit coupling (methods run: r²SCAN, r²SCAN+SOC) used 15 vCPU-minutes.", "A calculation may also rest on runs that weren't added for it."]}}